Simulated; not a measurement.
{"formula": "MgGa2O4", "space_group": "Imma", "property": "point defect", "of": {"defect": "Li on Mg's site"}, "method": {"name": "DD-RSH-CAM supercell at one k-point, with the atoms held where r²SCAN left them after a search in PBEsol, and corrected for its size", "program": "VASP 6.6.1, with our DFT code for the band gap and the permittivities, and pydefect 0.10.1 for the correction", "known_error": "Four deep acceptors' levels were 0.4 to 1.2 eV deeper than measured."}, "notes": ["Charges from +1 to −1 were calculated, in a supercell of 84 atoms whose images lie 10.1 Å apart. There, at one mean-value k-point, away from Γ, VASP relaxed nine defect structures with PBEsol, and then, with r²SCAN, the best at each charge that the defect held. A relaxation stops, often at its first step in the second functional, once it is predicted to gain under 4 meV more in the first or 8 meV in the second, and that gain is counted. One that runs out of steps may have up to 50 meV left. The size correction (after Kumagai and Oba) uses a static permittivity of 9.1 to 10.5 by axis.", "Only the nearest neighbours are listed, so longer bonds may be left out.", "In our tests on nine oxides of Zn, Cd or main-group metals, DD-RSH-CAM's gap was always wider than the measured one, by 0.7 eV on average. So this gap may be too wide, and levels may lie nearer one edge or both than is given.", "The remaining notes are on the crystal's structure and ground state.", "The gap in r²SCAN is typically 20 to 30% too narrow, by our tests."], "caution": "Some of these results are doubtful; see the notes after them.", "structure": {"cell": {"a": 5.814, "b": 5.898, "c": 8.241}, "sites": [["Mg", "4c", 0.25, 0.25, 0.25], ["Ga", "4a", 0, 0, 0], ["Ga", "4e", 0, 0.25, 0.6347], ["O", "8h", 0, 0.009, 0.2375], ["O", "8i", 0.2359, 0.25, 0.0003]], "relaxed_in": "r²SCAN", "starting_structure": "a calculated one from the Materials Project"}, "values": {"host_band_gap_eV": 6.13, "stable_charges": [0, -1], "further_charges_may_be_stable": true, "transition_levels": [{"charges": "0/-1", "above_valence_band_eV": 2.31, "below_conduction_band_eV": 3.83}]}, "ground_state": {"method": "r²SCAN", "program": "our DFT code", "energy_above_hull_meV_per_atom": 6, "magnetic_order": "none"}, "notes_on_the_results": {"notes": ["VASP then ran DD-RSH-CAM on three of the defect's structures and on the perfect cell, with the atoms held. Those are the states that were stable in r²SCAN or might become so, and the hybrid hasn't tested any other charge. The valence-band top is the perfect cell's highest level, moved by r²SCAN's step from its k-point to the true top, and the gap of 6.1 eV is DD-RSH-CAM's by our DFT code. DD-RSH-CAM's share of exact exchange falls from 100% at short range to 28% at long range, which is the inverse of the crystal's electronic permittivity, and is half way between at 0.3 Å.", "As the Fermi level rises through the gap, the defect's charge goes from 0 to −1. (0/−1) lies 2.31 eV above the valence-band top and 3.83 eV below the conduction-band bottom. No positive state was found to be stable in the gap (but no starting structure put a second hole into the first one's distortion).", "Counting from the valence-band top, the study from r²SCAN's energies, in HSE06's gap of 4.5 eV, has (0/−1) at 1.56 eV. That puts (0/−1) 2.99 eV below HSE06's conduction-band bottom. That study's energy at a charge of 0 isn't plain r²SCAN's, whose self-interaction tends to spread a carrier. The trapped hole's energy is taken from its orbital, as calculated in the same structure without that carrier.", "At a charge of −1, it has 6 O at 2.04 to 2.09 Å, where Mg had 6 O at 2.04 Å. At a charge of 0, with one unpaired electron and 82% of the atoms' spin on one O, it has 5 O at 1.89 to 2.08 Å, where Mg had 6 O at 2.04 Å (of which 1 O is now 2.35 Å away).", "At a charge of 0, DD-RSH-CAM leaves a force of 0.8 eV/Å, net of any in the perfect cell, on an atom, so that state might gain up to some tenths of an eV by relaxing. With self-interaction taken out, the study in r²SCAN traps a hole 1.56 eV from the valence-band top, at a charge of 0. Methods can differ by half an eV or more on such a carrier, even on one structure.", "The remaining notes are on the crystal's structure and ground state.", "The crystal lies 6 meV per atom above another structure of this formula, one from OQMD in space group P4_122."]}, "run_times": {"this_property": ["Our DFT code, r²SCAN DFPT permittivity and Born charges with their ground state (14 atoms, 4×4×4 k-mesh, further k-points of its own for the field's response): 14 s on 16 vCPUs (AMD EPYC).", "Our DFT code, RPA@r²SCAN dielectric matrix at one q-point with its ground state (14 atoms, 4 k-points, 1,268 empty bands, 150 eV screening cutoff): 9 s on 16 vCPUs (AMD EPYC).", "Our DFT code, DD-RSH-CAM single point (14 atoms, 48 k-points): 24 s on 16 vCPUs (AMD EPYC).", "Our DFT code, DD-RSH-CAM's screened stand-in single point with band energies (14 atoms, 48 k-points, bands at 1 k-point): 27 s on 16 vCPUs (AMD EPYC).", "Our DFT code, r²SCAN single point (14 atoms, 4×4×4 k-mesh): 5 s on 4 vCPUs (Intel Xeon 6975P-C).", "Our DFT code, HSE06 single point with band energies (14 atoms, 48 k-points, bands at 1 k-point): 23 s on 16 vCPUs (AMD EPYC).", "Our DFT code, r²SCAN single point with band energies (14 atoms, 5×5×5 k-mesh, bands at 4 k-points): 8 s on 4 vCPUs (AMD EPYC).", "Our DFT code, r²SCAN DFPT Γ-point phonons, permittivity and Born charges with their ground state (14 atoms, 4×4×4 k-mesh, further k-points of its own for the field's response): 25 s on 16 vCPUs (AMD EPYC).", "pydefect, finite-size charge corrections, 18 runs: 2 to 3 s each on 4 vCPUs (AMD EPYC), summing to 42 s.", "Its runs, timed or not, include those on the perfect crystal, and the semilocal search for the defect's structures."]}}